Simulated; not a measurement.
{"property": "segregation of a dopant, solute or vacancy to a planar fault", "host": "Pt", "host_structure": "fcc", "fault": "coherent twin boundary on (1 1 1)", "guest": "V on a site of Pt", "series": ["Guests on sites of Pt at the coherent twin boundary on (1 1 1) in fcc Pt"], "definition": "A segregation energy is that of the cell with the guest at a site, less that with it at the reference, 9.1 Å from the fault's middle. A negative one means that the fault binds the guest.", "method": "r²SCAN, with plane waves and PAW, in a fixed periodic cell of 192 sites, in which the faults lie 18 Å apart and the guest 9.7 Å from its images. The learned potential PET-MAD, which knows no charge, relaxed 15 starts, with the guest or its neighbours pushed off each site. r²SCAN relaxed every atom, from each ideal site, keeping each start's symmetry. The plane waves faded out smoothly about a cutoff of 570 eV, with Gaussian smearing of 0.2 eV, and energies are taken to zero width. It was relaxed on 4×4×1 k-points, and its energy is on 7×7×2. The DFT code's search for lower electronic states ran on each final structure, on the coarser mesh, and included magnetic ones. PBEsol and RPBE repeated the main sites as single points on r²SCAN's structures, at 360 and 360 eV. The structures were scaled by 0.994 for PBEsol and 1.013 for RPBE, which brings the pure host to that functional's own volume. There is no spin–orbit coupling, and no vibration or temperature. Neighbours are listed out to 3.40 Å, or to 1.22 times the nearest one's distance if that is more.", "known_errors": "No segregation energy has been checked directly. The changes that they imply in an intrinsic fault's energy missed their check against four measured alloys of Cu and Ag, with 5 to 10% of solute: all fell, as measured, but the median error was 75% (8 mJ/m²), and the three of Cu fell too far. Wider or longer cells, or denser k-meshes, moved the energies of ten substitutional solutes in nonmagnetic elemental metals by 0.005 eV (5%) on average, and at most by 0.02. Larger cells weren't tried in compounds. A search with three times the starts and no symmetry changed one of 13 cases drawn at random, none of them an interstitial, by over 0.01 eV. That was Ni in TiN, by 0.06, which can leave its site in several directions. A metal's expansion is an estimate, corrected by the finer mesh's stress and a guessed stiffness, and can differ by 0.05 Å from its relaxed structure's.", "doubts": ["Some of these results are doubtful; see the notes after them."], "segregation_energy_on_the_site_nearest_the_fault's_middle_eV": {"r2SCAN": -0.015, "PBEsol": -0.018, "RPBE": -0.018}, "agreement": "The methods agree on the sign. They span 0.003, or 18% of their mean size.", "lowest_site_near_the_fault": {"height_ang": -4.57, "segregation_energy_eV": {"r2SCAN": -0.03, "PBEsol": -0.031, "RPBE": -0.028}}, "sites": [{"height_ang": 0.0, "segregation_energy_eV": {"r2SCAN": -0.015, "PBEsol": -0.018, "RPBE": -0.018}, "r2SCAN": {"without_the_guest": {"stacking": "hexagonal", "neighbours_ang": "6 Pt at 2.787, 6 Pt at 2.808", "bader_charge_e": -0.01}, "neighbours_ang": "6 Pt at 2.720, 6 Pt at 2.735", "move_off_the_site_ang": 0.0, "bader_charge_e": 1.48, "segregation_on_the_coarser_mesh_eV": -0.012}}, {"height_ang": -2.3, "segregation_energy_eV": {"r2SCAN": 0.01, "PBEsol": -0.004, "RPBE": 0.002}, "r2SCAN": {"without_the_guest": {"stacking": "cubic", "neighbours_ang": "9 Pt at 2.786, 3 Pt at 2.808", "bader_charge_e": 0.0}, "neighbours_ang": "3 Pt at 2.726, 9 Pt at 2.736", "move_off_the_site_ang": 0.02, "bader_charge_e": 1.47, "moment_muB": 0.92, "segregation_on_the_coarser_mesh_eV": 0.012}}, {"height_ang": -4.57, "segregation_energy_eV": {"r2SCAN": -0.03, "PBEsol": -0.031, "RPBE": -0.028}, "r2SCAN": {"without_the_guest": {"stacking": "cubic", "neighbours_ang": "12 Pt at 2.786", "bader_charge_e": 0.0}, "neighbours_ang": "3 Pt at 2.709, 3 Pt at 2.726, 6 Pt at 2.735", "move_off_the_site_ang": 0.01, "bader_charge_e": 1.48, "moment_muB": 0.84, "segregation_on_the_coarser_mesh_eV": -0.033}}, {"height_ang": -6.85, "segregation_energy_eV": {"r2SCAN": -0.022}, "r2SCAN": {"without_the_guest": {"stacking": "cubic", "neighbours_ang": "12 Pt at 2.787", "bader_charge_e": 0.0}, "neighbours_ang": "6 Pt at 2.716, 6 Pt at 2.735", "move_off_the_site_ang": 0.0, "bader_charge_e": 1.48, "moment_muB": 0.77, "segregation_on_the_coarser_mesh_eV": -0.017}}, {"height_ang": -9.12, "role": "the reference", "stands_at_eV": 0.0, "r2SCAN": {"without_the_guest": {"stacking": "cubic", "neighbours_ang": "12 Pt at 2.787", "bader_charge_e": 0.0}, "neighbours_ang": "6 Pt at 2.718, 6 Pt at 2.735", "move_off_the_site_ang": 0.0, "bader_charge_e": 1.48, "moment_muB": 0.83}}], "change_in_the_fault's_energy_for_each_percent_of_those_sites_mJ_per_m2": {"about": "It's an estimate for dilute guests spread at random, with no segregation. One part sums the energies on the 5 atomic planes of Pt nearest the fault, and is uncertain by about 2.6, from the reference alone. The other is from the fault's own stress, as each per cent changes the lattice by −0.053%, taken as alike along all axes.", "r2SCAN": -2.4, "its_parts": {"from_the_sites": -1.3, "from_the_lattice": -1.1}}, "relaxation_volume_at_the_reference_from_the_cell's_pressure_r2SCAN_ang3": -2.5, "clean_fault_r2SCAN": {"energy_mJ_per_m2": 163, "expansion_along_the_normal_ang": 0.04, "volume_for_each_site_ang3": 15.34}, "perfect_crystal_r2SCAN": {"space_group": "Fm-3m (225)", "unstrained_cell_to_which_the_indices_refer": {"a_ang": 3.942, "b_ang": 3.942, "c_ang": 3.942, "alpha": 90.0, "beta": 90.0, "gamma": 90.0}, "bulk_modulus_at_fixed_shape_and_sites_GPa": 271}, "structures_r2SCAN": {"about": "The atoms are those nearest the guest, in Å from it, with z along the fault's normal.", "cell_ang": [[8.361, -4.827, 0.0], [0.0, 9.655, 0.0], [0.0, 0.0, 36.49]], "at_a_height_of_0.0_ang": ["V 0.000 0.000 0.000", "Pt -1.362 0.786 -2.220", "Pt -1.362 0.786 2.220", "Pt 0.000 -1.572 -2.220", "Pt 0.000 -1.572 2.220", "Pt 1.362 0.786 -2.220", "Pt 1.362 0.786 2.220", "Pt 1.357 2.374 0.000", "Pt 2.735 -0.012 0.000", "Pt -1.378 -2.362 0.000", "Pt 1.378 -2.362 0.000", "Pt -2.735 -0.012 0.000", "Pt -1.357 2.374 0.000", "Pt -2.818 -1.627 -2.294", "Pt -2.818 -1.627 2.294", "Pt 2.818 -1.627 -2.294", "Pt 2.818 -1.627 2.294", "Pt 0.000 3.254 -2.294", "Pt 0.000 3.254 2.294", "Pt -1.395 -0.805 -4.525", "Pt -1.395 -0.805 4.525", "Pt 0.000 1.611 -4.525", "Pt 0.000 1.611 4.525", "Pt 1.395 -0.805 -4.525", "Pt 1.395 -0.805 4.525", "Pt 4.165 2.404 0.000", "Pt 0.000 -4.809 0.000", "Pt -4.165 2.404 0.000", "Pt 4.162 0.786 -2.293", "Pt 4.162 0.786 2.293"], "at_the_reference": ["V 0.000 0.000 0.000", "Pt 1.363 0.787 -2.216", "Pt -1.363 -0.787 2.216", "Pt 1.363 -0.787 2.216", "Pt 0.000 -1.573 -2.216", "Pt 0.000 1.573 2.216", "Pt -1.363 0.787 -2.216", "Pt 1.368 2.369 0.000", "Pt 2.735 0.000 0.000", "Pt -1.368 -2.369 0.000", "Pt 1.368 -2.369 0.000", "Pt -2.735 0.000 0.000", "Pt -1.368 2.369 0.000", "Pt 2.815 1.625 2.274", "Pt -2.815 -1.625 -2.274", "Pt 0.000 -3.250 2.274", "Pt 2.815 -1.625 -2.274", "Pt -2.815 1.625 2.274", "Pt 0.000 3.250 -2.274", "Pt 1.396 0.806 4.514", "Pt -1.396 -0.806 -4.514", "Pt 0.000 -1.611 4.514", "Pt 1.396 -0.806 -4.514", "Pt -1.396 0.806 4.514", "Pt 0.000 1.611 -4.514", "Pt -4.160 -0.785 2.264", "Pt 2.760 3.210 -2.264", "Pt -2.760 -3.210 2.264", "Pt 4.160 0.785 -2.264", "Pt -1.400 -3.995 -2.264"]}, "notes_on_the_results": {"doubts": ["The two farthest sites differ by 0.022 eV, or 73% of the largest energy near the fault, so the reference is that uncertain.", "In PBEsol the largest moments at the main sites are 0, 0, 0 and 0 μB, unlike r²SCAN's, so its energies are of another magnetic state.", "In RPBE the largest moments at the main sites are 0, 0, 0 and 0 μB, unlike r²SCAN's, so its energies are of another magnetic state."]}, "run_times": ["r²SCAN relaxation of the perfect crystal, in the DFT code (1 atoms): 16 s on 8 vCPUs (AMD EPYC).", "r²SCAN relaxation of a fault, with single points of it and of the perfect crystal, in the DFT code, in which at least one calculation stopped for want of memory (16 atoms): 1,510 s on 16 vCPUs (Intel Xeon).", "a search of a guest's sites and forms on the learned potential PET-MAD (192 atoms): 61 s on 16 vCPUs (Intel Xeon).", "r²SCAN runs of the wide cell without a guest, in the DFT code (192 atoms): 320 s on 16 vCPUs (Intel Xeon).", "r²SCAN runs of the wide cell without a guest, in the DFT code (192 atoms): 38 s on one H100.", "r²SCAN relaxation and single point of a guest at one site, in the DFT code, 5 runs (192 atoms): 132 to 236 s each on one H100.", "PBEsol search for the perfect crystal's volume, in the DFT code (1 atoms): 5 s on 8 vCPUs (AMD EPYC).", "PBEsol single points on r²SCAN's structures, in the DFT code, 2 runs (192 atoms): 1,949 to 2,194 s each on 16 vCPUs (Intel Xeon).", "PBEsol single points on r²SCAN's structures, in the DFT code, 2 runs (192 atoms): 51 s each on one H100.", "RPBE search for the perfect crystal's volume, in the DFT code (1 atoms): 5 s on 8 vCPUs (AMD EPYC).", "RPBE single points on r²SCAN's structures, in the DFT code, 2 runs (192 atoms): 1,309 to 1,743 s each on 16 vCPUs (Intel Xeon).", "RPBE single points on r²SCAN's structures, in the DFT code, 2 runs (192 atoms): 41 s each on one H100."]}